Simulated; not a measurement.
{"formula": "TiCoNiAl", "space_group": "F-43m", "property": "magnetic ground state among collinear orders", "method": {"name": "r²SCAN", "program": "dft", "known_error": "On metals of V to Ni other than oxides and halides in our tests, it told rightly whether a magnet has a net moment or is an antiferromagnet in 82 of 96, made strong magnets' net moments 14% too large on average, and gave moments to 13 of 22 that have no magnetic order. Its competing phases and elements may have used any of our builds. Put on one zero, their energies agreed within 0.13 meV per atom in nine of ten, but about one magnetic run in fifty ended in another state."}, "notes": ["The moments are spins alone, and a site's is that within a sphere whose radius is about 0.4 of its atom's shortest bond.", "The polarisation is averaged over about 0.1 eV.", "In our tests r²SCAN made most magnetic metals' net moments too large, a few by over half. A weak moment can be several times too large, and even a large one may not be real."], "caution": "Some of these results are doubtful; see the notes after them.", "structure": {"cell": {"a": 5.856}, "sites": [["Ti", "4a", 0, 0, 0], ["Co", "4c", 0.25, 0.25, 0.25], ["Ni", "4d", 0.75, 0.75, 0.75], ["Al", "4b", 0.5, 0.5, 0.5]], "relaxed_in": "r²SCAN", "starting_structure": "a calculated one from the Open Quantum Materials Database"}, "values": {"magnetic_order": "ferromagnetic", "kind_of_order_is_decided_in_this_method": true, "net_moment_μB_per_formula_unit": 2.0, "magnetisation_T": 0.46, "site_moments_μB": {"Ti": 0.07, "Co": 1.38, "Ni": 0.65}, "spin_polarisation_at_fermi_level_percent": 96, "whole_band_gap_of_the_insulating_spin_eV": 0.81, "list_of_orders": [{"order": "parallel spins", "energy_meV_per_magnetic_atom": 0}, {"order": "spins opposed in 1/6 of the Co–Ni pairs at 2.93 Å and 1/3 of the Co–Co pairs at 4.14 Å (0.4 μB on Ni)", "energy_meV_per_magnetic_atom": 31}, {"order": "spins opposed in 2/3 of the Co–Co pairs at 4.14 Å (0.1 μB on Ni)", "energy_meV_per_magnetic_atom": 35}]}, "ground_state": {"method": "r²SCAN", "program": "dft", "energy_above_hull_meV_per_atom": 0}, "notes_on_the_results": {"notes": ["By their coarse meshes of k-points, the list's energies can be several meV off.", "This is the lowest state found from eight collinear starts. The list's distances and energies, per Co or Ni atom, are from rougher runs with fewer k-points, on the structure relaxed from parallel spins. With the two compared states relaxed and with the full k-points, the best other state of short period (spins opposed in 2/3 of the Co–Co pairs at 4.14 Å) lies 32 meV per Co or Ni atom higher. An order that turns over less often, as with two layers up and two down, or unevenly, as with one spin in four, lies closer to parallel spins, at +25 meV per Co or Ni atom with the full k-points, but isn't counted as the best other state. The list leaves out further states, from +41 up.", "It is a half-metal, with its gap in the minority spin."]}}